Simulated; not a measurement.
{"series": "Loss of H from NH2Z as a radical, in the gas", "what_changes": "the ligand Z, which stays", "about": "These values are gathered from the members' own records, and the series may have further members that aren't given here. A pair of members is compared in the methods that have both. The methods disagree on it if two put it in opposite orders, each by more than any stated margin, and it's otherwise too close to tell if one is within that margin. Signs are counted likewise. A percentage is null where the mean size is within the margin. Agreement between methods doesn't show that they're right.", "quantities": [{"quantity": "the reaction's enthalpy at 298 K, in kJ/mol", "methods_and_checks": ["Single points, in Gaussian bases, on PBE0-D3(BJ) structures, with shared vibrational and spin–orbit terms. CCSD(T) is in a triple-zeta basis, with MP2's correction to quadruple zeta. A member may never have been made. The check that follows covers only the members that are marked as within it. On 36 measured main-group bond enthalpies (nearly all to H, halogens or alkyls, and none of them to Ga or In), ωB97M-V is off by a mean of 10 kJ/mol (3.1%), and passes the marks that were set beforehand."], "members": [{"member": "NH3 (Z = H)", "ωB97M-V": 448.1, "PBE0-D3(BJ)": 435.4, "r²SCAN-D4": 430.3, "ωB97M(2)": 450.0, "CCSD(T)": 445.8}, {"member": "NH2F (Z = F)", "ωB97M-V": 377.4, "PBE0-D3(BJ)": 362.1, "r²SCAN-D4": 356.9, "ωB97M(2)": 377.1, "CCSD(T)": 377.2}, {"member": "NH2Cl (Z = Cl)", "ωB97M-V": 384.0, "PBE0-D3(BJ)": 367.8, "r²SCAN-D4": 360.7, "ωB97M(2)": 384.4, "CCSD(T)": 383.0}, {"member": "NH2Br (Z = Br)", "ωB97M-V": 392.4, "PBE0-D3(BJ)": 375.8, "r²SCAN-D4": 368.3, "ωB97M(2)": 392.2, "CCSD(T)": 390.4}, {"member": "NH2I (Z = I)", "ωB97M-V": 400.3, "PBE0-D3(BJ)": 382.6, "r²SCAN-D4": 373.9, "ωB97M(2)": 399.1, "CCSD(T)": 396.4}], "agreement": {"margin": 4.0, "all methods": {"on_each_member's_sign": {"agree": 5, "disagree": 0}, "on_each_pair's_order": {"agree": 9, "disagree": 0, "too_close_to_tell": 1}}, "PBE0-D3(BJ) against ωB97M-V": {"on_each_member's_sign": {"agree": 5, "disagree": 0}, "on_each_pair's_order": {"agree": 10, "disagree": 0}, "mean_difference": -15.7, "mean_absolute_difference_as_percent_of_the_mean_size": 3.9, "mean_absolute_difference_in_changes_between_members_as_percent_of_their_mean_size": 7.2}, "r²SCAN-D4 against ωB97M-V": {"on_each_member's_sign": {"agree": 5, "disagree": 0}, "on_each_pair's_order": {"agree": 9, "disagree": 0, "too_close_to_tell": 1}, "mean_difference": -22.4, "mean_absolute_difference_as_percent_of_the_mean_size": 5.6, "mean_absolute_difference_in_changes_between_members_as_percent_of_their_mean_size": 13.2}, "ωB97M(2) against ωB97M-V": {"on_each_member's_sign": {"agree": 5, "disagree": 0}, "on_each_pair's_order": {"agree": 10, "disagree": 0}, "mean_difference": 0.12, "mean_absolute_difference_as_percent_of_the_mean_size": 0.2, "mean_absolute_difference_in_changes_between_members_as_percent_of_their_mean_size": 4.4}, "CCSD(T) against ωB97M-V": {"on_each_member's_sign": {"agree": 5, "disagree": 0}, "on_each_pair's_order": {"agree": 10, "disagree": 0}, "mean_difference": -1.88, "mean_absolute_difference_as_percent_of_the_mean_size": 0.5, "mean_absolute_difference_in_changes_between_members_as_percent_of_their_mean_size": 5.5}}}, {"quantity": "the length of the bond that breaks, in Å", "methods_and_checks": ["Relaxed in PBE0-D3(BJ), in the DFT code. On 33 measured gas-phase bond lengths, PBE0-D3(BJ) is off by a mean of 0.009 Å (0.5%), and passes the marks that were set beforehand."], "members": [{"member": "NH3 (Z = H)", "PBE0-D3(BJ)": 1.012}, {"member": "NH2F (Z = F)", "PBE0-D3(BJ)": 1.019}, {"member": "NH2Cl (Z = Cl)", "PBE0-D3(BJ)": 1.015}, {"member": "NH2Br (Z = Br)", "PBE0-D3(BJ)": 1.016}, {"member": "NH2I (Z = I)", "PBE0-D3(BJ)": 1.016}]}]}